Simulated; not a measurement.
{"formula": "Sr3GeN", "space_group": "Pm-3m", "property": "magnetic ground state among collinear orders", "method": {"name": "r²SCAN+rVV10", "program": "dft", "known_error": "On metals with no moment on V to Ni or in an f shell in our tests, it told rightly whether a magnet has a net moment or is an antiferromagnet in 4 of 7, gave moments to 7 of 18 that have no magnetic order, and made weak magnets' moments several times too large. Its competing phases and elements may have used any of our builds. Put on one zero, their energies agreed within 0.13 meV per atom in nine of ten, but about one magnetic run in fifty ended in another state."}, "notes": ["The moments are spins alone, and a site's is that within a sphere whose radius is about 0.4 of its atom's shortest bond."], "caution": "Some of these results are doubtful; see the notes after them.", "values": {"magnetic_order": "ferromagnetic", "kind_of_order_is_decided_in_this_method": true, "net_moment_μB_per_formula_unit": 0.56, "magnetisation_T": 0.049, "site_moments_μB": {"Ge": 0.34}, "spin_polarisation_at_fermi_level_percent": -53, "list_of_orders": [{"order": "parallel spins", "energy_meV_per_magnetic_atom": 0}, {"order": "spins opposed in 1/3 of the Ge–Ge pairs at 5.13 Å (0.2 μB on Ge)", "energy_meV_per_magnetic_atom": 3.3}, {"order": "no moments", "energy_meV_per_magnetic_atom": 7.3}]}, "structure": {"cell": {"a": 5.128}, "sites": [["Sr", "3c", 0, 0.5, 0.5], ["Ge", "1a", 0, 0, 0], ["N", "1b", 0.5, 0.5, 0.5]], "relaxed_in": "r²SCAN+rVV10", "starting_structure": "a calculated one from the Alexandria database"}, "ground_state": {"method": "r²SCAN+rVV10", "program": "dft", "energy_above_hull_meV_per_atom": 48}, "notes_on_the_results": {"notes": ["By their coarse meshes of k-points, the list's energies can be several meV off.", "The polarisation is averaged over about 0.1 eV, and is negative since it favours the minority spin.", "DFT often gives a metal weak moments that the real one lacks, so this one's may not be real.", "This is the lowest state found from five collinear starts. The list's distances and energies, per Ge, are from rougher runs with fewer k-points, on the structure relaxed from parallel spins. With the two compared states relaxed and with the full k-points, the best other state lies 6.5 meV per Ge higher."]}}